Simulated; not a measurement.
{"formula": "Ba2LuCrO6", "space_group": "Fm-3m", "property": "band gap", "method": {"name": "HSE06, without phonons or spin–orbit coupling", "program": "dft", "known_error": "In our tests on 44 magnetic insulators of 3d metals, HSE06 missed the measured gap, mostly an edge of absorption, by 0.7 eV on average, and was usually too wide."}, "notes": ["HSE06 can hold up moments and open a false gap in a compound that is really a metal, as many with one d electron or a mixed valence are.", "The remaining notes are on the crystal's structure and ground state.", "r²SCAN+U can choose the wrong magnetic order, or give one to a crystal that really has none."], "values": {"band_gap_eV": 1.81, "gap_type": "direct", "valence_top_at": "Γ", "conduction_bottom_at": "Γ", "least_direct_gap_eV": 1.81, "sizes_of_the_largest_moments_within_atomic_spheres_μB": {"Cr": 0.95}}, "structure": {"cell": {"a": 8.152}, "sites": [["Ba", "8c", 0.25, 0.25, 0.25], ["Lu", "4a", 0, 0, 0], ["Cr", "4b", 0.5, 0.5, 0.5], ["O", "24e", 0.2687, 0, 0]], "relaxed_in": "r²SCAN+U (U = 1 eV on Cr)", "starting_structure": "a calculated one from the Alexandria database"}, "ground_state": {"method": "r²SCAN+U", "program": "dft", "energy_above_hull_meV_per_atom": 82, "band_gap_eV": 0.45, "magnetic_order": "ferromagnetic"}, "notes_on_the_results": {"notes": ["Both edges belong to the majority spin."]}, "run_times": {"this_property": ["HSE06 single point with band energies (10 atoms, 4×4×4 k-mesh, bands at 2 k-points, spin-polarised): 26 s on 16 vCPUs (Intel Xeon)."]}}